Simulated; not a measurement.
{"formula": "VP4", "space_group": "C2/c", "property": "band gap", "method": {"name": "HSE06, without phonons or spin–orbit coupling", "program": "dft", "known_error": "In our tests on 44 magnetic insulators of 3d metals, HSE06 missed the measured gap, mostly an edge of absorption, by 0.7 eV on average, and was usually too wide."}, "notes": ["Whether the gap is direct is judged in the zone of the magnetic cell, which is twice as large as the crystal's primitive cell and folds its bands.", "HSE06 can open a false gap in a magnetic chalcogenide, pnictide or intermetallic compound of V, Cr, Fe, Co or Ni that is really a metal, or make a real gap far too wide: in one of our tests three times the measured one.", "The remaining notes are on the crystal's structure and ground state.", "r²SCAN can choose the wrong magnetic order, or give one to a crystal that really has none."], "caution": "The crystal's structure or ground state is in some doubt; see the notes after the results.", "structure": {"cell": {"a": 5.308, "b": 11.088, "c": 6.073, "beta": 112.02}, "sites": [["V", "4e", 0, 0.0677, 0.25], ["P", "8f", 0.2227, 0.4111, 0.3227], ["P", "8f", 0.223, 0.2705, 0.8136]], "relaxed_in": "r²SCAN", "starting_structure": "a measured one from the Crystallography Open Database"}, "values": {"band_gap_eV": 1.03, "gap_type": "indirect", "least_direct_gap_eV": 1.26}, "ground_state": {"method": "r²SCAN", "program": "dft", "energy_above_hull_meV_per_atom": 0, "band_gap_eV": 0.29, "magnetic_order": "antiferromagnetic"}, "notes_on_the_results": {"notes": ["The remaining notes are on the crystal's structure and ground state.", "Calculated moments can open a gap as narrow as this crystal's in one that is really a metal, as r²SCAN's do in TaSe₂, though a real gap may also be wider."]}, "run_times": {"this_property": ["HSE06 single point with band energies (20 atoms, 24 k-points, bands at 5 k-points, spin-polarised): 4.7 min on 16 vCPUs (AMD EPYC)."]}}